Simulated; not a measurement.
{"formula": "Ba2GaSbS5", "space_group": "Cmc2_1", "property": "effective masses", "method": {"name": "r²SCAN+rVV10 without spin–orbit coupling or phonons, as the bare bands' conductivity masses, averaged over each edge's carriers at 300 K", "program": "The DFT code and BoltzTraP2 26.3.1", "known_error": "In our tests against HSE06 with spin–orbit coupling, r²SCAN's mean masses were 8% off for the electrons of 12 semiconductors and 13% off for the holes of nine, which were mostly too light."}, "notes": ["A carrier's mass is the harmonic mean over directions.", "The distance to the next band is the least at one k-point, among the states within 0.1 eV of the edge.", "Spin–orbit coupling on its heavy atoms can change the masses markedly.", "Coordinates of k are in the reciprocal axes of the conventional cell.", "The remaining notes are on the crystal's structure and ground state.", "The gap in r²SCAN+rVV10 is typically 20 to 30% too narrow, by our tests."], "caution": "The crystal's structure or ground state is in some doubt; see the notes after the results.", "structure": {"cell": {"a": 4.038, "b": 17.849, "c": 13.013}, "sites": [["Ba", "4a", 0, 0.1152, 0], ["Ba", "4a", 0, 0.132, 0.3577], ["Ga", "4a", 0, 0.4506, 0.2678], ["Sb", "4a", 0, 0.2016, 0.6527], ["S", "4a", 0, 0.0187, 0.6805], ["S", "4a", 0, 0.2909, 0.0156], ["S", "4a", 0, 0.3239, 0.3072], ["S", "4a", 0, 0.3381, 0.6768], ["S", "4a", 0, 0.4925, 0.9215]], "relaxed_in": "r²SCAN+rVV10", "starting_structure": "a calculated one from the Alexandria database"}, "values": {"electron_mass_mₑ": 0.39, "electron_masses_by_direction_mₑ": {"along a": 0.18, "along c": 0.7, "along b": 1.4}, "electron_density_of_states_mass_mₑ": 0.52, "effective_density_of_conduction_states_at_300_K_per_cm3": 9.4e+18, "conduction_bottom_at": "Γ", "distance_to_the_next_conduction_band_eV": 0.26, "hole_mass_mₑ": 1.1, "hole_masses_by_direction_mₑ": {"along a": 0.58, "along c": 1.1, "along b": 6.7}, "hole_density_of_states_mass_mₑ": 2.3, "effective_density_of_valence_states_at_300_K_per_cm3": 8.6e+19, "valence_top_at": "near k = (0.23, 1, 0)", "distance_to_the_next_valence_band_eV": 0.08}, "ground_state": {"method": "r²SCAN+rVV10", "program": "dft", "energy_above_hull_meV_per_atom": 49, "magnetic_order": "none"}, "notes_on_the_results": {"notes": ["The remaining notes are on the crystal's structure and ground state.", "The crystal lies 49 meV per atom above another structure of this formula, one from the Materials Project in space group Pnma."]}, "run_times": {"this_property": ["r²SCAN+rVV10 single point with band energies, 6 runs (18 atoms, 20 k-points): from 12 s (bands at 28 k-points) to 1.7 min (bands at 320 k-points) on 16 vCPUs (AMD EPYC), summing to 5.7 min.", "r²SCAN+rVV10 single point with band energies (18 atoms, 20 k-points, bands at 1 k-point): 15 s on 4 vCPUs (AMD EPYC).", "BoltzTraP2, band interpolation and Boltzmann transport (18 atoms, 5 bands, 504 irreducible k-points): 14 s on 4 vCPUs (AMD EPYC).", "Together these used 93 vCPU-minutes."]}}